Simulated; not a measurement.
{"material": "amorphous SiO₂/largely crystalline HfO₂ with an oxide layer of 75% Dy and 25% Ca", "family": "dipole layers between amorphous silica and largely crystalline hafnia", "design": {"dopant": "Ca", "codopant": "Dy", "share": 75}, "added_cations_1e14_per_cm2": {"Ca": 1.81, "Dy": 5.44}, "method": "Learned potentials made this structure. NEP89 quenched the two films, and PET-MAD relaxed them, and then, with every mass set to 25 u, melted the middle of the stack at 5000 K, held it at 3200 K for 4.5 ps, cooled it to 1400 K in 9 ps and then to 100 K, and relaxed it. r²SCAN in our DFT code at 500 eV (PAW, Γ point, dipole correction) then relaxed it for up to 12 steps, towards 0.12 eV/Å. Atoms tagged 0 stayed where the potentials put them, and those tagged 2 moved as one body. The undoped stacks' and crystalline oxides' values were calculated beforehand in our DFT code, with the same PAW files. A threshold shift is the vacuum step of a blank, which is the same stack with a layer of HfO₂, less this stack's. The learned potential is poor for open 4f shells, so it melted Y in place of Dy, and only the DFT relaxation tells the two apart. There Dy is trivalent, with its 4f electrons held in the core, so their levels are left out of the gap.", "check_against_measurements": "This method missed its check: for six elements, differences between mean shifts were 0.32 V off, where 0.25 was allowed and predicting no change gives 0.44. That supports a large change's direction, and not its size. The other quantities are unchecked. No measured shift was compared for Ca. Measured with Dy alone, in other stacks: about −0.25 V from a 1 nm cap, of which an unknown share reached the interface (Van Elshocht et al., Journal of Vacuum Science and Technology B 27, 209, 2009).", "limits": "There is no silicon channel, gate metal or fixed charge, and the layer was put at the interface by hand. The potentials have no explicit long-range electrostatics. PET-MAD's energies favour large dipoles more than r²SCAN's do, so it probably exaggerates differences between layers. The slab's free faces can set its gap. The melt's height is fixed by an assumed volume for each oxide, which the added thickness mostly repeats.", "note": "This is one small glass. Its step scatters from glass to glass by 0.6 to 1.2 V, depending on the layer, so only the mean of many is a prediction. A state's shares are as our DFT code divides it among the atoms, and another division would give other shares.", "caution": "Some of these results are doubtful; see the notes after them.", "zero_of_the_shifts": "The blank only adds HfO₂ to HfO₂, which should shift nothing, yet its vacuum step lies 0.26 ± 0.05 V from that of the stack with no layer, for an unknown cause. So the zero of these shifts is unsure by about that much, and those from the blank were mostly more negative than the measured ones.", "threshold_shift_of_all_cells_V": {"mean": -0.595, "standard_error": 0.078, "cells": 128, "mean_from_the_stack_with_no_layer": -0.33}, "r2SCAN": {"vacuum_step_hafnia_less_silica_eV": -1.78, "slab_gap_eV": 3.704, "highest_filled_state_shares": {"O": 0.95, "Si": 0.01, "Hf": 0.02, "Dy": 0.02, "Ca": 0.0}, "lowest_empty_state_shares": {"O": 0.4, "Si": 0.0, "Hf": 0.59, "Dy": 0.01, "Ca": 0.0}, "threshold_shift_V": 0.984, "largest_force_left_eV_per_angstrom": 0.119, "dopants": {"Ca": {"effective_coordination_number": 4.76, "oxygen_bond_angstrom": 2.319, "share_of_its_oxygens_on_Si": 0.6, "share_of_its_oxygens_on_Hf": 0.6}, "Dy": {"effective_coordination_number": 5.25, "oxygen_bond_angstrom": 2.251, "share_of_its_oxygens_on_Si": 0.48, "share_of_its_oxygens_on_Hf": 0.63}}, "Si_O_Si_bridges": 39, "oxygens_on_one_Si": 17, "O_O_bonds": 0}, "structure_from_the_learned_potentials": {"cell_angstrom": [10.5, 10.5, 29.0], "elements": "O Si O O Si O O O Si O O O Si Si O O Si O O Si Si Si O O O O O O O Si Si O O Si O Si Si O Si O O O O O O O Si O O Si O Si O Si O Si O O O Si O O O Si O O Si Si O O O O O O Hf O O Hf O Hf O Hf O O Hf O O O O O O Hf O O Hf Hf O O Hf O Hf O O O O O O Hf Hf Hf O Hf O Hf Hf O Hf O O O O Hf O O O Hf Hf O O Hf O O O Hf O O Hf O O O Hf O O O O O O O Dy Dy Ca O Dy O O Dy Dy O Dy O O Ca O", "tags": "1110100111100111100000000110110111001101000010001111101001101001000010112221222212112121221121211111221121111122211211221122122112221211122212211111111111111111111", "positions_angstrom": [[1.013, 7.721, 12.171], [0.976, 8.737, 10.89], [6.002, 6.174, 9.139], [5.727, 4.44, 7.331], [5.617, 8.166, 11.264], [9.86, 3.636, 5.931], [4.069, 10.345, 7.67], [8.522, 6.652, 10.879], [2.056, 1.095, 10.976], [6.79, 3.673, 9.566], [5.674, 0.809, 9.242], [3.89, 1.062, 5.327], [5.192, 7.603, 6.115], [6.948, 10.427, 9.698], [3.209, 5.821, 9.165], [1.644, 7.975, 9.635], [1.691, 6.381, 9.287], [2.062, 2.992, 5.68], [9.553, 6.292, 6.089], [6.739, 4.906, 8.488], [4.602, 10.347, 6.124], [10.162, 10.208, 6.557], [0.714, 2.523, 7.867], [4.682, 3.587, 5.243], [3.867, 2.398, 7.586], [7.675, 7.757, 16.657], [2.445, 1.816, 12.319], [0.279, 1.008, 5.76], [9.059, 2.525, 9.187], [8.85, 7.877, 9.977], [3.622, 2.554, 5.966], [1.059, 5.634, 10.603], [4.135, 10.196, 14.639], [8.5, 6.451, 16.048], [6.201, 0.14, 6.292], [4.479, 6.776, 8.959], [1.454, 6.091, 12.153], [0.645, 1.483, 10.265], [4.22, 1.172, 8.612], [3.205, 1.252, 9.833], [7.399, 4.626, 5.355], [4.439, 8.884, 5.417], [8.222, 4.952, 7.802], [5.248, 6.187, 5.32], [7.679, 1.067, 10.576], [1.017, 6.368, 7.796], [5.783, 4.693, 5.738], [9.318, 7.638, 8.425], [9.933, 3.157, 15.3], [9.27, 1.859, 15.948], [4.629, 7.725, 14.424], [5.169, 9.188, 13.867], [1.812, 10.008, 11.3], [8.778, 4.847, 6.255], [6.99, 8.967, 10.576], [7.301, 9.563, 6.795], [8.658, 9.953, 6.016], [7.66, 1.844, 16.147], [5.988, 6.836, 12.03], [10.303, 7.266, 7.18], [8.129, 3.495, 11.729], [10.142, 0.188, 8.111], [4.367, 7.405, 7.485], [7.918, 2.731, 10.349], [7.586, 9.566, 8.397], [0.325, 8.695, 6.526], [10.347, 1.604, 8.878], [0.586, 2.57, 6.252], [9.56, 0.32, 15.347], [6.732, 8.081, 6.392], [9.867, 8.986, 10.598], [4.542, 7.975, 10.054], [8.78, 9.419, 21.743], [5.281, 6.696, 21.942], [1.781, 8.171, 23.328], [8.353, 10.193, 18.178], [3.522, 1.775, 23.751], [0.027, 0.334, 22.221], [5.274, 4.167, 21.745], [0.027, 5.583, 22.228], [3.037, 5.969, 12.379], [5.283, 8.17, 23.332], [3.532, 4.711, 19.929], [2.024, 1.298, 15.995], [7.028, 0.332, 22.229], [4.918, 7.391, 17.618], [7.026, 1.772, 23.757], [7.168, 0.437, 20.194], [0.031, 9.466, 23.695], [1.778, 6.696, 21.94], [2.413, 10.039, 17.76], [8.764, 4.623, 19.679], [1.777, 1.447, 21.936], [2.925, 6.298, 15.817], [8.775, 2.919, 23.332], [1.659, 9.304, 19.566], [2.39, 2.372, 18.658], [10.349, 0.145, 20.055], [3.633, 1.296, 17.538], [5.79, 4.816, 14.103], [1.775, 2.918, 23.329], [7.034, 9.466, 23.705], [2.271, 7.498, 18.75], [7.557, 3.033, 19.222], [3.53, 7.026, 23.751], [5.026, 1.831, 19.077], [5.454, 4.758, 17.986], [5.472, 3.664, 19.643], [8.898, 1.421, 19.16], [4.031, 5.712, 14.088], [0.027, 1.771, 23.753], [3.528, 5.583, 22.227], [8.78, 6.697, 21.941], [5.497, 10.057, 19.489], [1.551, 3.79, 19.613], [8.777, 1.449, 21.939], [0.709, 10.346, 16.526], [5.194, 10.178, 17.508], [3.533, 9.468, 23.703], [0.032, 7.024, 23.756], [0.142, 5.421, 20.098], [8.869, 8.842, 19.608], [5.286, 9.417, 21.747], [5.278, 1.445, 21.943], [6.889, 5.394, 20.084], [8.782, 8.17, 23.329], [7.028, 5.582, 22.23], [1.355, 4.965, 17.9], [1.375, 8.922, 15.385], [3.528, 0.333, 22.226], [7.018, 4.214, 23.706], [1.784, 9.418, 21.742], [0.076, 8.888, 17.978], [5.275, 2.92, 23.331], [6.769, 8.354, 19.456], [10.132, 3.015, 19.684], [0.358, 6.809, 18.425], [8.769, 4.169, 21.748], [7.032, 7.022, 23.757], [1.775, 4.167, 21.746], [6.664, 6.689, 18.204], [0.02, 4.214, 23.702], [3.524, 4.218, 23.703], [4.56, 2.269, 16.134], [2.907, 4.032, 14.528], [10.136, 6.496, 16.386], [8.795, 6.729, 18.916], [4.992, 9.294, 12.245], [3.461, 8.55, 16.166], [3.255, 1.833, 14.317], [10.385, 7.77, 14.174], [7.793, 5.275, 16.95], [7.508, 5.431, 12.604], [3.537, 10.246, 20.097], [8.451, 6.384, 14.44], [7.209, 10.109, 16.249], [1.012, 4.638, 15.415], [9.98, 1.617, 17.442], [3.496, 5.788, 17.894], [0.145, 8.004, 20.201], [0.614, 5.624, 13.449], [6.342, 3.647, 16.011], [6.675, 9.466, 14.319]]}, "structure_after_r2SCAN": {"cell_angstrom": [10.5, 10.5, 29.0], "elements": "O Si O O Si O O O Si O O O Si Si O O Si O O Si Si Si O O O O O O O Si Si O O Si O Si Si O Si O O O O O O O Si O O Si O Si O Si O Si O O O Si O O O Si O O Si Si O O O O O O Hf O O Hf O Hf O Hf O O Hf O O O O O O Hf O O Hf Hf O O Hf O Hf O O O O O O Hf Hf Hf O Hf O Hf Hf O Hf O O O O Hf O O O Hf Hf O O Hf O O O Hf O O Hf O O O Hf O O O O O O O Dy Dy Ca O Dy O O Dy Dy O Dy O O Ca O", "tags": "1110100111100111100000000110110111001101000010001111101001101001000010112221222212112121221121211111221121111122211211221122122112221211122212211111111111111111111", "positions_angstrom": [[1.061, 7.73, 12.105], [0.973, 8.756, 10.837], [6.003, 6.172, 9.136], [5.727, 4.44, 7.331], [5.689, 8.117, 11.203], [9.86, 3.636, 5.931], [4.069, 10.345, 7.67], [8.549, 6.649, 10.85], [2.041, 1.108, 10.948], [6.787, 3.667, 9.568], [5.667, 0.777, 9.264], [3.89, 1.062, 5.327], [5.192, 7.603, 6.115], [6.965, 10.415, 9.689], [3.214, 5.826, 9.163], [1.666, 7.993, 9.597], [1.696, 6.395, 9.262], [2.062, 2.992, 5.68], [9.553, 6.292, 6.089], [6.739, 4.906, 8.488], [4.602, 10.347, 6.124], [10.162, 10.208, 6.557], [0.714, 2.523, 7.867], [4.682, 3.587, 5.243], [3.867, 2.398, 7.586], [7.834, 7.678, 16.456], [2.475, 1.847, 12.266], [0.279, 1.008, 5.76], [9.019, 2.48, 9.124], [8.796, 7.917, 9.969], [3.622, 2.554, 5.966], [1.055, 5.637, 10.556], [4.441, 10.232, 14.565], [8.69, 6.369, 15.904], [6.201, 0.14, 6.292], [4.479, 6.776, 8.959], [1.524, 6.112, 12.067], [0.618, 1.516, 10.277], [4.22, 1.172, 8.612], [3.186, 1.256, 9.808], [7.399, 4.626, 5.355], [4.439, 8.884, 5.417], [8.222, 4.952, 7.802], [5.248, 6.187, 5.32], [7.68, 1.042, 10.585], [1.017, 6.368, 7.796], [5.783, 4.693, 5.738], [9.318, 7.638, 8.425], [10.094, 3.129, 15.052], [9.443, 1.814, 15.666], [4.796, 7.747, 14.278], [5.394, 9.186, 13.743], [1.805, 10.026, 11.263], [8.778, 4.847, 6.255], [7.114, 8.878, 10.517], [7.301, 9.563, 6.795], [8.658, 9.953, 6.016], [7.834, 1.774, 15.877], [5.985, 6.777, 11.983], [10.303, 7.266, 7.18], [8.194, 3.453, 11.685], [10.142, 0.188, 8.111], [4.367, 7.405, 7.485], [7.925, 2.703, 10.316], [7.586, 9.566, 8.397], [0.325, 8.695, 6.526], [10.347, 1.604, 8.878], [0.586, 2.57, 6.252], [9.78, 0.293, 15.071], [6.732, 8.081, 6.392], [9.867, 8.994, 10.576], [4.586, 7.999, 10.021], [8.999, 9.377, 21.484], [5.499, 6.654, 21.683], [2.0, 8.128, 23.069], [8.556, 10.162, 17.907], [3.741, 1.732, 23.493], [0.246, 0.292, 21.963], [5.492, 4.124, 21.486], [0.246, 5.54, 21.97], [3.114, 6.027, 12.233], [5.501, 8.127, 23.073], [3.74, 4.72, 19.703], [2.235, 1.319, 15.77], [7.247, 0.29, 21.97], [5.105, 7.394, 17.456], [7.245, 1.73, 23.498], [7.41, 0.397, 19.94], [0.249, 9.423, 23.436], [1.997, 6.653, 21.681], [2.591, 10.064, 17.53], [8.969, 4.599, 19.37], [1.996, 1.404, 21.677], [3.131, 6.298, 15.606], [8.993, 2.876, 23.074], [1.861, 9.291, 19.317], [2.63, 2.382, 18.437], [10.561, 0.134, 19.799], [3.852, 1.28, 17.328], [5.936, 4.78, 13.965], [1.994, 2.876, 23.07], [7.252, 9.423, 23.446], [2.488, 7.511, 18.449], [7.75, 3.002, 18.976], [3.749, 6.984, 23.493], [5.242, 1.798, 18.87], [5.654, 4.744, 17.752], [5.684, 3.641, 19.396], [9.104, 1.397, 18.906], [4.21, 5.739, 13.879], [0.246, 1.729, 23.494], [3.747, 5.541, 21.968], [8.998, 6.654, 21.682], [5.711, 10.03, 19.269], [1.754, 3.788, 19.366], [8.996, 1.407, 21.681], [0.907, 10.36, 16.285], [5.378, 10.144, 17.306], [3.751, 9.426, 23.444], [0.25, 6.981, 23.497], [0.342, 5.402, 19.841], [9.088, 8.822, 19.357], [5.504, 9.374, 21.488], [5.497, 1.403, 21.684], [7.108, 5.363, 19.837], [9.0, 8.127, 23.071], [7.246, 5.539, 21.971], [1.562, 4.95, 17.655], [1.557, 8.903, 15.19], [3.746, 0.29, 21.967], [7.237, 4.172, 23.447], [2.003, 9.375, 21.483], [0.275, 8.886, 17.751], [5.493, 2.878, 23.072], [6.985, 8.338, 19.244], [10.335, 3.005, 19.4], [0.573, 6.807, 18.182], [8.988, 4.126, 21.489], [7.251, 6.98, 23.498], [1.994, 4.125, 21.487], [6.848, 6.687, 18.023], [0.239, 4.172, 23.444], [3.742, 4.175, 23.444], [4.778, 2.305, 15.974], [3.098, 4.043, 14.331], [10.325, 6.487, 16.189], [9.01, 6.753, 18.704], [5.154, 9.332, 12.133], [3.618, 8.531, 16.007], [3.499, 1.871, 14.142], [10.454, 7.802, 14.069], [8.076, 5.188, 16.875], [7.616, 5.402, 12.5], [3.749, 10.218, 19.846], [8.589, 6.276, 14.309], [7.325, 10.097, 16.057], [1.201, 4.588, 15.224], [10.151, 1.596, 17.174], [3.702, 5.762, 17.651], [0.376, 7.987, 19.958], [0.716, 5.621, 13.363], [6.566, 3.626, 15.833], [6.936, 9.366, 14.11]]}, "notes_on_the_results": {"known_limit": "Where our DFT code holds a lanthanide's 4f shell in the core, it uses pslibrary's PAW files with an added f projector. That projector was set by agreement with VASP, so a repeat in VASP isn't wholly independent. "}, "run_times": ["melt and quench of 2 cells with the learned potential PET-MAD, 64 runs (163 atoms): 2,611 to 8,496 s each on 4 vCPUs (AMD EPYC, Intel Xeon).", "r²SCAN relaxation in our DFT code, 128 runs (163 atoms): 133 to 1,072 s each on 16 vCPUs (AMD EPYC, Intel Xeon).", "HSE06 single point in our DFT code, 4 runs (163 atoms): 507 to 1,267 s each on 16 vCPUs (AMD EPYC, Intel Xeon)."]}